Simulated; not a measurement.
{"formula": "Pb", "space_group": "Fm-3m", "property": "electron–phonon coupling and superconductivity", "method": {"name": "Harmonic phonons and their coupling to the electrons by linear response in r²SCAN, without spin–orbit coupling, and then the isotropic Eliashberg equations, with an assumed μ* of 0.13, the conventional value (arXiv:cond-mat/9604124), which we take at the phonons' root mean square energy", "program": "dft", "known_error": "In our tests on 39 superconductors it gave 0.3 to 5.5 times the measured transition temperature, and typically 1.3 times, on 20 its λ was typically 1.5 times the value inferred from experiment, and a few metals that hardly superconduct, or don't, got transitions of up to 12 K."}, "notes": ["The mesh of phonons stands for a supercell 14 Å wide. The electrons' smearing of 0.4 eV, with which the phonons were calculated, can hide a weak charge-density wave. For the sums over the Fermi surface, the phonons and their coupling were interpolated onto a much denser mesh.", "Our own script gets the gap at 0 K, which is Δ and not 2Δ, from the isotropic transition by Mitrović's fit, the coherence length from that gap, and the penetration depth from λ and the plasma energy, as means over directions for a crystal without defects."], "structure": {"cell": {"a": 4.996}, "sites": [["Pb", "4a", 0, 0, 0]], "relaxed_in": "r²SCAN", "starting_structure": "a measured one from the Crystallography Open Database"}, "values": {"electron_phonon_coupling_lambda": 1.63, "most_strongly_coupled_share_of_the_zone_that_gives_half_of_lambda_percent": 39, "superconducting_temperature_K": 6.7, "superconducting_temperature_at_other_mu_star_K": {"0.10": 7.5, "0.16": 6.0}, "superconducting_temperature_anisotropic_K": 7.0, "superconducting_temperature_by_mcmillans_formula_K": 6.2, "superconducting_temperature_by_allen_and_dynes_formula_K": 6.9, "superconducting_gap_meV": 1.3, "gap_spread_percent": 40, "london_penetration_depth_nm": 34, "coherence_length_nm": 91, "sommerfeld_coefficient_with_phonon_enhancement_mJ_per_K2_per_mol_of_formula_units": 3.1, "states_of_both_spins_at_fermi_level_per_eV_per_atom": 0.49, "plasma_energy_eV": 9.4, "root_mean_square_fermi_speed_1e6_m_per_s": 1.46, "coupling_weighted_logarithmic_mean_phonon_energy_meV": 4.7, "coupling_weighted_root_mean_square_phonon_energy_meV": 5.3, "lambda_times_mean_square_phonon_energy_meV2": 45, "phonon_energy_below_which_half_of_lambda_lies_meV": 4.5, "highest_phonon_energy_meV": 8.4}, "measured": ["The measured resistivity is 20.8 μΩ cm, at 293 K (quoted by Wikipedia).", "The measured electron–phonon coupling is 1.55, by tunnelling (quoted by Savrasov and Savrasov, arXiv:cond-mat/9604124, 1996).", "The measured superconducting critical temperature is about 7.2 K (quoted by Deemyad and Schilling, arXiv:cond-mat/0304598, 2003).", "The measured Sommerfeld coefficient is 2.98 mJ/K² per mole of formula units (quoted by Wikipedia).", "A measured resistivity includes scattering by defects, and in a magnet by spins.", "The coupling isn't measured directly. It is fitted to a tunnelling spectrum, or worked out from the critical temperature with an assumed Coulomb repulsion.", "A measured coefficient includes the enhancement of the electrons' mass by phonons and by spin fluctuations.", "Measured: Sommerfeld coefficient 3.1 mJ/(K²·mol of atoms) (α, A1).", "Measured: Sommerfeld coefficient 3 mJ/(K²·mol of atoms) (from critical-field curve, assuming parabolic law, critical magnetic field).", "Measured: electron–phonon coupling constant 1.55 (approximate).", "Measured: electron–phonon coupling constant 1.12 (by McMillan's formula, inverted McMillan formula from Tc and the Debye temperature).", "Measured: plasma energy 7.36 eV (from a Drude fit to permittivity).", "Measured: plasma energy 7.36 eV (Drude fit by eye to infrared optical constants).", "Measured: superconducting temperature 7.19 K (fcc).", "Measured: superconducting temperature 7.19 K (fcc, bulk metal)."], "ground_state": {"method": "r²SCAN", "program": "dft", "energy_above_hull_meV_per_atom": 0, "magnetic_order": "none"}, "notes_on_the_results": {"notes": ["The anisotropic transition temperature is from equations that let the gap vary over the Fermi surface, and follow the density of states away from the Fermi level. At a quarter of that temperature, the middle 90% of the states at the Fermi level have gaps of 0.98 to 1.51 meV, a spread of 40% of their mean.", "With an eighth of the points on the mesh for the Fermi surface, λ comes out within 1%, and the transition within 0.1 K. The full mesh's density of states is within 3% of the converged one. The phonons' own mesh wasn't refined.", "Its λ is over 1.3, and one so large is often overstated. In our test, three compounds with one got about two to four times the λ that measurements give. Spin–orbit coupling is left out, which may matter with Pb."]}, "run_times": {"this_property": ["r²SCAN single point (1 atom, 7×7×7 k-mesh): 5 s on 4 vCPUs (Intel Xeon).", "r²SCAN relaxation, 2 runs (1 atom, 2 steps): 9 s (14×14×14 k-mesh) and 13 s (19×19×19 k-mesh) on 4 vCPUs (Intel Xeon).", "r²SCAN DFPT electron–phonon coupling with its ground state, Boltzmann resistivity and Eliashberg equations (1 atom, 12×12×12 k-mesh, 4×4×4 q-mesh, 34×34×34 fine k- and q-mesh): 2.7 min on 16 vCPUs (Intel Xeon).", "Together these used 45 vCPU-minutes."]}}